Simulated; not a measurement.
{"formula": "ZnSnF6", "space_group": "R-3", "property": "infrared spectrum", "method": {"name": "r²SCAN, from the harmonic vibrations at Γ and the Born charges", "program": "dft", "known_error": "In our tests of r²SCAN on 200 measured infrared and Raman lines of 41 crystals, half of the frequencies were within 1.6% and nine in ten within 7%, soft ones worst, but no intensity was compared with a measurement."}, "notes": ["By symmetry, the optical modes are 3Ag + 3Eg, seen in Raman spectra alone; and 4Au + 4Eu, seen in infrared spectra alone.", "The lines are at their harmonic, transverse frequencies. Stability away from Γ wasn't calculated. Only some are described one by one, mostly the strongest. Intensities are areas, averaged over directions and for a mole of the formula as it's written. A relative one has the largest as 100, and is null where symmetry forbids the line. Brackets give the direction of the field that is absorbed. Only the main shares of the kinetic energy are given. A line with no motion named may still stretch bonds.", "The values leave out spin–orbit coupling.", "The remaining notes are on the crystal's structure and ground state.", "The gap of a halide in r²SCAN is typically 25 to 35% too narrow, by our tests."], "structure": {"cell": {"a": 5.139, "c": 13.935}, "sites": [["Zn", "3a", 0, 0, 0], ["Sn", "3b", 0, 0, 0.5], ["F", "18f", 0.0038, 0.3733, 0.2488]], "relaxed_in": "r²SCAN", "starting_structure": "a calculated one from the Materials Project"}, "values": {"infrared_active_lines": 8, "strongest_line_cm-1": 559, "its_intensity_km_per_mol": 663, "total_intensity_km_per_mol": 1826, "highest_polar_longitudinal_frequency_cm-1": 637, "lines": [{"frequency_cm-1": 122, "symmetry": "Eg", "relative_intensity": null, "raman_active": true, "kinetic_energy": "F 100%"}, {"frequency_cm-1": 146, "symmetry": "Eu (⊥ c)", "relative_intensity": 16, "raman_active": false, "kinetic_energy": "F 85%"}, {"frequency_cm-1": 165, "symmetry": "Au (∥ c)", "relative_intensity": 19, "raman_active": false, "kinetic_energy": "F 56%, Zn 44%"}, {"frequency_cm-1": 175, "symmetry": "Eu (⊥ c)", "relative_intensity": 19, "raman_active": false, "kinetic_energy": "F 41%, Zn 36%, Sn 22%"}, {"frequency_cm-1": 197, "symmetry": "Au (∥ c)", "relative_intensity": 16, "raman_active": false, "kinetic_energy": "F 75%, Sn 24%"}, {"frequency_cm-1": 296, "symmetry": "Eu (⊥ c)", "relative_intensity": 43, "raman_active": false, "kinetic_energy": "F 50%, Zn 27%, Sn 23%", "motion": "stretches Zn–F"}, {"frequency_cm-1": 556, "symmetry": "Au (∥ c)", "relative_intensity": 61, "raman_active": false, "kinetic_energy": "F 84%, Sn 16%", "motion": "stretches Sn–F"}, {"frequency_cm-1": 559, "symmetry": "Eu (⊥ c)", "relative_intensity": 100, "raman_active": false, "kinetic_energy": "F 86%", "motion": "stretches Sn–F"}, {"frequency_cm-1": 617, "symmetry": "Ag", "relative_intensity": null, "raman_active": true, "kinetic_energy": "F 100%", "motion": "stretches Sn–F and Zn–F"}], "all_absorbing_lines_cm-1": [146, 165, 175, 197, 296, 300, 556, 559], "their_relative_intensities": [16, 19, 19, 16, 43, 1, 61, 100]}, "ground_state": {"method": "r²SCAN", "program": "dft", "energy_above_hull_meV_per_atom": 0, "magnetic_order": "none"}, "notes_on_the_results": {"notes": ["The Born charges, as means over directions and each element's atoms, are 2.41 for Zn, 3.84 for Sn and −1.04 for F."]}, "run_times": {"this_property": ["r²SCAN DFPT Γ-point phonons, permittivity and Born charges with their ground state (8 atoms, 98 k-points): 1.9 min on 16 vCPUs (AMD EPYC)."]}}